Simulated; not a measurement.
{"formula": "LiCa2SiN3", "space_group": "P2_1/c", "property": "phonon spectrum", "method": {"name": "harmonic phonons by finite displacements in r²SCAN", "program": "The DFT code for the forces and phonopy 4.13 for the interpolation, with our own scripts for the force constants and sums", "known_error": "In our tests of r²SCAN on insulators without moments, the highest optical frequency at Γ, without any longitudinal shift, was typically 1.3% from the measured one (91 crystals) and the entropy at 298 K 1.2% (62), with nine in ten within about 6 and 4%, but one soft polar mode was 30% too low."}, "notes": ["The force constants are from frozen waves at 8 distinct wavevectors, on a superlattice that is at least 11 Å across.", "The LO–TO splitting is from Born charges and ε∞ found by perturbation theory with r²SCAN.", "The optical frequencies at Γ are without the shift of the longitudinal modes.", "The sums over the modes are given whether or not the crystal survives to each temperature, and leave out anharmonicity and thermal expansion.", "An instability between the calculated wavevectors could be missed, as could a weak one to a uniform strain.", "The Debye temperature is that of a Debye spectrum with the same mean frequency, and can lie far from the usual one, which rests on the sound waves.", "The dispersion's lines are in the reciprocal axes of the conventional cell, and run from Γ up to the wave that doubles the primitive cell. A point with * is interpolated, which is least sure for the lowest branches, and can make a real mode imaginary. At ζ = 0 the longitudinal modes have their shift for that direction.", "Wavevectors q are in the reciprocal axes of the conventional cell.", "The remaining notes are on the crystal's structure and ground state.", "The gap in r²SCAN is typically 20 to 30% too narrow, by our tests."], "values": {"has_imaginary_modes": false, "highest_frequency_cm-1": 949, "optical_frequencies_at_gamma_cm-1": [87, 106, 120, 141, 141, 146, 149, 158, 166, 170, 174, 174, 184, 191, 193, 198, 210, 212, 220, 220, 234, 237, 249, 249, 252, 259, 278, 284, 293, 295, 313, 315, 319, 322, 324, 330, 344, 346, 348, 379, 379, 397, 397, 399, 401, 409, 413, 417, 443, 449, 449, 461, 463, 470, 473, 480, 488, 510, 537, 540, 550, 568, 574, 576, 581, 610, 617, 624, 636, 736, 749, 760, 773, 776, 781, 814, 828, 887, 894, 907, 935], "highest_longitudinal_frequency_at_gamma_cm-1": 949, "frequencies_at_zone_boundary_cm-1": {"q = (1/2, 0, 0)": [66, 90, 93, 102, 103, 117, 123, 132, 144, 158, 161, 167, 173, 174, 184, 187, 196, 196, 204, 204, 212, 220, 228, 230, 234, 245, 247, 249, 253, 276, 287, 295, 295, 300, 317, 323, 323, 329, 344, 344, 354, 361, 367, 377, 389, 389, 403, 409, 416, 424, 432, 435, 446, 449, 455, 466, 472, 480, 496, 499, 520, 523, 530, 551, 570, 571, 584, 586, 595, 622, 664, 711, 739, 751, 768, 768, 789, 806, 807, 808, 890, 903, 910, 926], "q = (1/2, 0, 1/2)": [75, 75, 91, 91, 117, 117, 122, 122, 143, 143, 154, 154, 180, 180, 196, 196, 197, 197, 210, 210, 217, 217, 225, 225, 242, 242, 250, 250, 271, 271, 290, 290, 299, 299, 306, 306, 339, 339, 345, 345, 358, 358, 367, 367, 382, 382, 407, 407, 421, 421, 434, 434, 450, 450, 461, 461, 467, 467, 500, 500, 526, 526, 539, 539, 570, 570, 589, 589, 601, 601, 686, 686, 758, 758, 762, 762, 796, 796, 806, 806, 894, 894, 924, 924], "q = (0, 0, 1/2)": [76, 76, 84, 84, 117, 117, 122, 122, 143, 143, 153, 153, 174, 174, 186, 186, 196, 196, 209, 209, 215, 215, 222, 222, 246, 246, 261, 261, 272, 272, 297, 297, 309, 309, 317, 317, 320, 320, 333, 333, 354, 354, 382, 382, 394, 394, 408, 408, 416, 416, 436, 436, 452, 452, 468, 468, 473, 473, 491, 491, 525, 525, 541, 541, 561, 561, 591, 591, 615, 615, 628, 628, 754, 754, 774, 774, 780, 780, 821, 821, 901, 901, 940, 940], "q = (0, 1/2, 0)": [84, 84, 101, 101, 111, 111, 149, 149, 156, 156, 164, 164, 184, 184, 189, 189, 192, 192, 204, 204, 218, 218, 224, 224, 243, 243, 253, 253, 270, 270, 282, 282, 310, 310, 317, 317, 326, 326, 335, 335, 353, 353, 373, 373, 386, 386, 396, 396, 422, 422, 428, 428, 451, 451, 468, 468, 478, 478, 487, 487, 523, 523, 544, 544, 562, 562, 587, 587, 611, 611, 627, 627, 752, 752, 760, 760, 803, 803, 840, 840, 909, 909, 918, 918], "q = (0, 1/2, 1/2)": [86, 86, 106, 106, 122, 122, 142, 142, 157, 157, 161, 161, 181, 181, 182, 182, 199, 199, 209, 209, 214, 214, 236, 236, 242, 242, 257, 257, 259, 259, 297, 297, 300, 300, 323, 323, 328, 328, 329, 329, 342, 342, 372, 372, 393, 393, 395, 395, 422, 422, 428, 428, 454, 454, 461, 461, 480, 480, 494, 494, 527, 527, 528, 528, 571, 571, 583, 583, 616, 616, 624, 624, 754, 754, 756, 756, 803, 803, 833, 833, 909, 909, 923, 923], "q = (1/2, 1/2, 0)": [94, 94, 107, 107, 125, 125, 139, 139, 159, 159, 164, 164, 170, 170, 189, 189, 205, 205, 216, 216, 221, 221, 237, 237, 242, 242, 251, 251, 256, 256, 289, 289, 298, 298, 308, 308, 320, 320, 338, 338, 350, 350, 379, 379, 381, 381, 394, 394, 409, 409, 434, 434, 454, 454, 465, 465, 472, 472, 494, 494, 530, 530, 535, 535, 568, 568, 588, 588, 597, 597, 674, 674, 752, 752, 760, 760, 788, 788, 838, 838, 907, 907, 914, 914], "q = (1/2, 1/2, 1/2)": [99, 99, 100, 100, 131, 131, 139, 139, 144, 144, 162, 162, 173, 173, 187, 187, 200, 200, 221, 221, 231, 231, 234, 234, 244, 244, 254, 254, 260, 260, 283, 283, 295, 295, 317, 317, 317, 317, 338, 338, 355, 355, 379, 379, 385, 385, 394, 394, 398, 398, 433, 433, 444, 444, 469, 469, 476, 476, 485, 485, 536, 536, 543, 543, 570, 570, 584, 584, 596, 596, 673, 673, 753, 753, 757, 757, 789, 789, 839, 839, 898, 898, 922, 922]}, "dispersion_cm-1": {"(ζ, 0, 0)": {"ζ = 0": [0, 0, 0, 87, 106, 120, 141, 141, 146, 149, 158, 169, 170, 174, 184, 189, 191, 198, 204, 210, 213, 220, 221, 234, 237, 249, 249, 252, 259, 278, 289, 295, 306, 313, 315, 319, 324, 330, 332, 344, 346, 372, 379, 383, 397, 397, 399, 401, 409, 413, 425, 443, 449, 449, 461, 470, 471, 480, 488, 498, 510, 537, 542, 550, 571, 574, 576, 581, 610, 617, 624, 707, 740, 749, 760, 773, 776, 801, 814, 828, 894, 901, 907, 935], "ζ = 1/4*": [43, 57, 70, 85, 100, 114, 134, 138, 146, 154, 162, 162, 176, 181, 183, 183, 194, 203, 206, 208, 213, 218, 223, 236, 241, 246, 249, 250, 251, 267, 296, 297, 299, 303, 311, 318, 324, 327, 341, 353, 356, 357, 370, 382, 390, 394, 404, 408, 410, 421, 428, 440, 447, 452, 456, 465, 471, 476, 498, 500, 517, 526, 536, 549, 570, 576, 580, 583, 597, 620, 649, 709, 739, 750, 762, 773, 781, 802, 812, 819, 891, 902, 908, 930], "ζ = 1/2": [66, 90, 93, 102, 103, 117, 123, 132, 144, 158, 161, 167, 173, 174, 184, 187, 196, 196, 204, 204, 212, 220, 228, 230, 234, 245, 247, 249, 253, 276, 287, 295, 295, 300, 317, 323, 323, 329, 344, 344, 354, 361, 367, 377, 389, 389, 403, 409, 416, 424, 432, 435, 446, 449, 455, 466, 472, 480, 496, 499, 520, 523, 530, 551, 570, 571, 584, 586, 595, 622, 664, 711, 739, 751, 768, 768, 789, 806, 807, 808, 890, 903, 910, 926]}, "(0, ζ, 0)": {"ζ = 0": [0, 0, 0, 87, 110, 120, 141, 141, 146, 150, 158, 166, 170, 174, 174, 191, 192, 193, 206, 210, 213, 221, 222, 234, 244, 249, 249, 252, 259, 278, 284, 293, 298, 313, 315, 323, 324, 328, 344, 346, 346, 348, 379, 386, 397, 397, 399, 409, 412, 413, 417, 443, 449, 449, 463, 470, 473, 480, 487, 498, 510, 540, 550, 557, 568, 574, 576, 582, 610, 617, 624, 636, 736, 749, 760, 775, 781, 814, 828, 846, 887, 894, 932, 935], "ζ = 1/4*": [50, 67, 86, 98, 100, 131, 141, 143, 151, 151, 162, 162, 172, 178, 180, 183, 188, 197, 203, 209, 211, 221, 230, 232, 240, 248, 254, 259, 262, 270, 283, 297, 302, 302, 311, 319, 327, 330, 339, 340, 347, 356, 373, 379, 383, 396, 404, 413, 416, 418, 424, 432, 445, 449, 465, 472, 478, 480, 483, 493, 516, 534, 544, 553, 563, 566, 582, 589, 610, 612, 626, 632, 743, 750, 758, 771, 791, 811, 832, 844, 895, 900, 928, 929], "ζ = 1/2": [84, 84, 101, 101, 111, 111, 149, 149, 156, 156, 164, 164, 184, 184, 189, 189, 192, 192, 204, 204, 218, 218, 224, 224, 243, 243, 253, 253, 270, 270, 282, 282, 310, 310, 317, 317, 326, 326, 335, 335, 353, 353, 373, 373, 386, 386, 396, 396, 422, 422, 428, 428, 451, 451, 468, 468, 478, 478, 487, 487, 523, 523, 544, 544, 562, 562, 587, 587, 611, 611, 627, 627, 752, 752, 760, 760, 803, 803, 840, 840, 909, 909, 918, 918]}, "(0, 0, ζ)": {"ζ = 0": [0, 0, 0, 87, 106, 120, 141, 141, 149, 153, 158, 168, 170, 174, 183, 184, 191, 198, 199, 210, 213, 220, 221, 234, 237, 249, 252, 259, 275, 278, 289, 295, 313, 315, 319, 322, 324, 330, 339, 344, 346, 356, 379, 382, 397, 397, 399, 401, 409, 413, 420, 443, 449, 449, 461, 465, 470, 480, 488, 502, 510, 537, 546, 550, 570, 574, 576, 581, 610, 617, 624, 636, 749, 760, 773, 774, 776, 784, 814, 828, 894, 907, 935, 944], "ζ = 1/4*": [39, 43, 70, 94, 106, 112, 127, 135, 144, 147, 161, 165, 170, 176, 184, 191, 194, 197, 203, 209, 211, 218, 222, 228, 237, 249, 250, 263, 273, 281, 289, 296, 308, 314, 316, 320, 321, 330, 333, 343, 349, 353, 379, 381, 394, 397, 403, 409, 410, 413, 426, 445, 447, 450, 463, 467, 470, 480, 488, 496, 518, 533, 539, 550, 565, 565, 584, 589, 612, 617, 625, 633, 750, 758, 774, 774, 777, 783, 816, 826, 896, 905, 937, 943], "ζ = 1/2": [76, 76, 84, 84, 117, 117, 122, 122, 143, 143, 153, 153, 174, 174, 186, 186, 196, 196, 209, 209, 215, 215, 222, 222, 246, 246, 261, 261, 272, 272, 297, 297, 309, 309, 317, 317, 320, 320, 333, 333, 354, 354, 382, 382, 394, 394, 408, 408, 416, 416, 436, 436, 452, 452, 468, 468, 473, 473, 491, 491, 525, 525, 541, 541, 561, 561, 591, 591, 615, 615, 628, 628, 754, 754, 774, 774, 780, 780, 821, 821, 901, 901, 940, 940]}}, "density_of_states": {"bin_width_cm-1": 50, "percent_of_modes": [0, 4, 7, 10, 10, 8, 9, 7, 7, 8, 5, 6, 2, 1, 1, 6, 3, 1, 4]}, "mean_frequency_cm-1": 404, "mean_frequency_by_element_cm-1": {"Li": 410, "Ca": 216, "Si": 502, "N": 495}, "debye_temperature_of_the_mean_frequency_K": 775, "widest_gap_cm-1": 40, "branch_groups": [{"branches": 72, "range_cm-1": [0, 711], "kinetic_energy_percent": {"N": 38, "Ca": 33, "Li": 16, "Si": 12}}, {"branches": 8, "range_cm-1": [736, 846], "kinetic_energy_percent": {"N": 74, "Si": 24}}, {"branches": 4, "range_cm-1": [886, 949], "kinetic_energy_percent": {"N": 68, "Si": 30}}], "zero_point_energy_meV_per_atom": 75.2, "vibrational_free_energy_meV_per_atom": {"50 K": 75, "100 K": 74, "200 K": 67, "298 K": 53, "600 K": -24, "1000 K": -181}, "vibrational_entropy_J_per_K_mol_atoms": {"50 K": 0.7, "100 K": 3.5, "200 K": 10.5, "298 K": 16.8, "600 K": 31.3, "1000 K": 43.3}, "isochoric_heat_capacity_J_per_K_mol_atoms": {"50 K": 1.9, "100 K": 6.5, "200 K": 13.9, "298 K": 18.0, "600 K": 22.7, "1000 K": 24.1}, "isochoric_specific_heat_at_298_K_J_per_g_K": 0.803, "mean_on_site_force_constant_N_per_m": {"Li": 75, "Ca": 133, "Si": 517, "N": 246}, "rms_displacement_along_one_axis_at_298_K_Å": {"Li": 0.116, "Ca": 0.089, "Si": 0.068, "N": 0.086}, "rms_displacement_along_one_axis_at_0_K_Å": {"Li": 0.083, "Ca": 0.049, "Si": 0.042, "N": 0.058}, "rms_displacement_by_axis_at_298_K_Å": {"Li": {"a": 0.143, "b": 0.105, "c": 0.093}, "Ca": {"a": 0.084, "b": 0.086, "c": 0.094}, "Si": {"a": 0.075, "b": 0.067, "c": 0.06}, "N": {"a": 0.091, "b": 0.085, "c": 0.083}}}, "structure": {"cell": {"a": 6.214, "b": 5.935, "c": 9.608, "beta": 95.21}, "sites": [["Li", "4e", 0.1698, 0.1365, 0.0861], ["Ca", "4e", 0.0863, 0.6913, 0.169], ["Ca", "4e", 0.4457, 0.1313, 0.8413], ["Si", "4e", 0.3469, 0.5989, 0.9246], ["N", "4e", 0.2362, 0.0254, 0.275], ["N", "4e", 0.2382, 0.6374, 0.4512], ["N", "4e", 0.3562, 0.069, 0.5797]], "relaxed_in": "r²SCAN", "starting_structure": "a calculated one from the Materials Cloud three-dimensional crystals database, as copied in the data set Massive Atomic Diversity"}, "ground_state": {"method": "r²SCAN", "program": "dft", "energy_above_hull_meV_per_atom": 49, "magnetic_order": "none"}, "notes_on_the_results": {"notes": ["The zone's boundary is listed only where a wave doubles the cell. The softest mode there has 47% of its kinetic energy on Ca, 30% on N and 20% on Si, and moves the atoms mostly along b. N moves furthest."]}, "run_times": {"this_property": ["r²SCAN single point, 190 runs: from 9 s (28 atoms, 64 k-points) to 52 s (56 atoms, 32 k-points) on 16 vCPUs, summing to 77 min.", "r²SCAN DFPT permittivity and Born charges with their ground state (28 atoms, 24 k-points, further k-points of its own for the field's response): 22 s on 16 vCPUs (AMD EPYC).", "phonopy, phonon spectrum and thermal properties from given force constants (28 atoms): 11 s on 4 vCPUs (AMD EPYC).", "phonopy, phonon density of states from given force constants (28 atoms): 4 s on 4 vCPUs (AMD EPYC).", "phonopy, phonon dispersion from given force constants (28 atoms): 3 s on 4 vCPUs (AMD EPYC).", "Together these used 21 vCPU-hours."]}}